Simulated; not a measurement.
{"property": "capture of carriers at a defect's level", "host": "wurtzite GaN", "formula": "GaN", "space_group": "P6_3mc", "defect": "Fe on a site of Ga next to Ge on a site of Ga", "symbol": "Fe_Ga–Ge_Ga", "level": "(+1/0)", "series": ["Capture at the levels of Fe_Ga–Ge_Ga in wurtzite GaN", "Capture at the (+1/0) level of Fe_Ga in wurtzite GaN, alone and with a neighbouring defect", "Capture at the (+1/0) level of Ge_Ga in wurtzite GaN, alone and with a neighbouring defect"], "method": "Every value is calculated by DFT, and not measured, in our plane-wave PAW DFT code. Each is under its method's name: the screened hybrid HSE06; DD-r²SCAN, which is r²SCAN with a share of 1/ε∞ = 0.184 of unscreened exact exchange; the middle-range hybrid HISS; or plain r²SCAN, whose gap is too narrow. The cell has 156 sites, on r²SCAN's lattice, with one mean-value k-point and smooth cutoffs centred on 480 eV (HSE06 and HISS) and 510 eV (DD-r²SCAN and r²SCAN). Each charge's start came from a search of many sites, shapes and spins in r²SCAN and HSE06, on an earlier build. HSE06 relaxed those starts. To find two states that a downhill path joins, one charge's structure is then given the other charge and relaxed. Each method relaxed both states at those spins, and followed each along the line through the minima, with closed shells kept unpolarised. Lower electronic states were searched for at both minima's structures, and not at the other points. The points take a looser SCF tolerance than the default, which moved a test's energy by under 0.2 meV. Where the carrier leaves its orbital on the defect, the difference of the two curves is extended as a straight line. Levels have Kumagai and Oba's correction (Phys. Rev. B 89, 195205), and count from that method's own band edges. The ions beyond the cell are added, as a second vibration that a point charge displaces, to the relaxation energies, Huang–Rhys factors, light, barriers and cross-sections. Cross-sections follow Alkauskas, Yan and Van de Walle (Phys. Rev. B 90, 075202), on each method's anharmonic curves. All take HSE06's electron–phonon coupling with the bands within 26 meV of the edge, uncorrected for the cell's charge, and a point charge's Sommerfeld factor at HSE06's harmonic mean mass. That analysis is by our own code. There is no spin–orbit coupling, dispersion term, vibrational entropy or narrowing of the gap by vibrations.", "lab_check": {"result": "This kind missed most of the marks that were set before it was compared with measurements. Only its levels passed. The figures are HSE06's, mostly for Si, Ge and GaN, and no gate oxide or silicon nitride was checked.", "levels": "Passed in HSE06 and DD-r²SCAN, and missed in the other two. 55 of 57 were found, and missed by 0.13 eV on average (10% of the gap), and by up to 0.67. DD-r²SCAN's missed by 0.13, HISS's by 0.18 and r²SCAN's by 0.28. Differences within a host missed by 0.14 eV, which is 90% of their mean size, though those over 0.2 eV had the right sign in 93% of pairs. The only three in oxides (Ga₂O₃ and ZnO) were all about 0.4 eV too shallow (34 to 71% of their depth). HSE06's gaps of GaN and AlN are 8% too narrow, and the other hybrids' 5 to 16% too wide. Oxides' gaps may be further off.", "relaxation_energies": "Missed. 20 were too large by 0.17 eV on average (53% of the measured mean), as an offset and not a factor, and the other hybrids' were larger still. In GaN about 0.07 eV of that comes from how the measured ones are defined. Changes within a host were good to 28%, and those over 0.1 eV had the right sign in 96% of pairs. Ten phonon energies were 37% too low, largely as they leave out the ions beyond the cell.", "light": "Missed. All 16 energies were too low, by 0.45 eV on average (17%; DD-r²SCAN's missed by 12% and HISS's by 11%) and by up to 1.3 in ZnO, though changes over 0.2 eV within a host all had the right sign. Ten widths in GaN were within 11% on average, but their order was unreliable.", "cross_sections": "Missed badly. 30 of 44 got a value. The 16 that release under three times their relaxation energy were off by a median factor of 10, and by up to 10⁵. The other 14 were off by a median factor of about 6,000, and by up to 10¹⁰ or more, nearly all too low, as were all 7 at attractive centres.", "barriers": "Missed. The cross-sections' own had a value for only 11, which missed by 0.02 eV on average, or as much as their size. Of the 16 classical barriers on the curves, 8 were under 0.1 eV, and the rest were 0.12 to 2.3 eV. So a high barrier or a small cross-section here doesn't show that the real capture is slow."}, "known_error": "A random sample, of 69 levels of 25 defects, was repeated in HSE06 in a cell about twice as large, at one k-point. In gaps over 2 eV the levels moved by 0.3% of the gap on average, the relaxation energies by 1.5% of their mean and the barriers by 5% of theirs. In narrower gaps those were 1.3%, 7% and 27%, the last mostly in a few cases. Cross-sections typically moved under twofold, but at worst by over 10⁵ (in Ge). By the later, fuller set of those repeats, about one in nine distances between the minima, and one in seven Huang–Rhys factors, moved by 10% or more. Searching 26 crossings in all coordinates changed their barriers by about 20% of their mean, and lowered 5 by over 0.1 eV. In a small cell, VASP's HSE06 repeated 172 sums of the two relaxation energies to 0.3% of their mean in the wider gaps, and to 0.5% in the narrower. In one more it ended in another electronic state, and was 55% higher. A barrier that rests on an extended curve is rough. Searching 61 defects again, with three times the random moves, found a lower state at 7 of their 183 stable charges (4%).", "definitions": "Q is the mass-weighted distance along the straight line from the higher charge's minimum (x = 0) to the lower's (x = 1). A charge's relaxation energy is its energy at the other's structure above its own minimum. Its phonon energy is from the cell's curvature along Q about that minimum, and its Huang–Rhys factor counts the phonons in its relaxation. A barrier on the curves is the least classical energy at which the two states meet, with the carrier at its band's edge. Tunnelling or a crossing off the line can make a real activation energy far lower, and a repulsive centre's field adds to it. Marcus's is (released − λ)²/4λ, for the mean relaxation energy λ, where the two are within twofold. A capture is inverted if it releases more than the final charge's relaxation energy. Light's energies are vertical ones, between the level and that band's edge. They're given where they lie in the gap and both charges keep the carrier on the defect, and don't show that it glows. A width is at half height, for a Gaussian. It takes one vibration along the line for all those in the cell, and so is narrower than they would give wherever soft and stiff ones both take part. A cross-section is for direct capture by many phonons alone, into one final structure, and is the coefficient over √(3kT/m), with the density-of-states mass. It leaves out capture through excited or hydrogen-like states, other vibrations, Auger capture and light, so a real one can be far larger. The carrier is taken to be in its band, though many oxides trap holes by themselves. A host's atom between the sites, with an empty site beside it, has sometimes just swung aside by about 1 Å, with its bonds whole. A small v is a vacancy.", "band_gap_eV": {"HSE06": 3.21, "DD-r²SCAN": 3.69, "HISS": 4.06, "r²SCAN": 2.36}, "level_above_valence_band_eV": {"HSE06": 2.2, "DD-r²SCAN": 2.54, "HISS": 2.23, "r²SCAN": 1.97}, "distance_between_the_minima_u½Å": {"HSE06": 0.92, "DD-r²SCAN": 0.94, "HISS": 0.95, "r²SCAN": 0.89}, "longest_move_of_an_atom_Å": {"HSE06": 0.09, "DD-r²SCAN": 0.09, "HISS": 0.09, "r²SCAN": 0.07}, "part_of_each_relaxation_energy_from_ions_beyond_the_cell_eV": 0.14, "states": [{"charge": 1, "net_spin_μB": 5, "structure_in_HSE06": "One Fe lies on a 4-fold site of Ga, with 4 N at 1.95 to 2.01 Å. One Ge lies on a 4-fold site of Ga, with 4 N at 1.87 to 1.88 Å. Those two atoms are 3.20 Å apart.", "relaxation_energy_eV": {"HSE06": 0.55, "DD-r²SCAN": 0.57, "HISS": 0.62, "r²SCAN": 0.46}, "phonon_energy_meV": {"HSE06": 65, "DD-r²SCAN": 65, "HISS": 68, "r²SCAN": 59}, "Huang_Rhys_factor": {"HSE06": 7.8, "DD-r²SCAN": 8.1, "HISS": 8.6, "r²SCAN": 7.0}}, {"charge": 0, "net_spin_μB": 4, "structure_in_HSE06": "One Fe lies on a 4-fold site of Ga, with 4 N at 2.02 to 2.10 Å. One Ge lies on a 4-fold site of Ga, with 4 N at 1.84 to 1.89 Å. Those two atoms are 3.20 Å apart.", "relaxation_energy_eV": {"HSE06": 0.53, "DD-r²SCAN": 0.55, "HISS": 0.61, "r²SCAN": 0.44}, "phonon_energy_meV": {"HSE06": 61, "DD-r²SCAN": 61, "HISS": 64, "r²SCAN": 56}, "Huang_Rhys_factor": {"HSE06": 7.9, "DD-r²SCAN": 8.2, "HISS": 8.8, "r²SCAN": 6.9}}], "electron_capture": {"reaction": "Fe_Ga–Ge_Ga(+1) + e⁻ → Fe_Ga–Ge_Ga(0)", "centre": "attractive", "energy_released_eV": {"HSE06": 1.02, "DD-r²SCAN": 1.15, "HISS": 1.83, "r²SCAN": 0.4}, "barrier_on_the_curves_eV": {"r²SCAN": 0.0}, "Marcus's_barrier_eV": {"HSE06": 0.11, "DD-r²SCAN": 0.16, "HISS": 0.59, "r²SCAN": 0.0}, "emitted_light_eV": {"HSE06": 0.49, "DD-r²SCAN": 0.6, "HISS": 1.22}, "its_width_at_0_K_eV": {"DD-r²SCAN": 0.46, "HISS": 0.49}, "absorbed_light_that_frees_the_carrier_eV": {"HSE06": 1.57, "DD-r²SCAN": 1.71, "HISS": 2.45, "r²SCAN": 0.86}, "doubts_on_the_cross_section": "An attractive centre often captures much faster through its hydrogen-like states.", "direct_multiphonon_cross_section_at_300_K_cm²": {"HSE06": 1.3e-16, "DD-r²SCAN": 5.1e-17, "HISS": 5.8e-20, "r²SCAN": 9.1e-16}, "its_range_among_the_hybrids_in_decades": 3.4, "in_HSE06": {"coupling_eV_per_u½Å": 0.011, "coupling_taken_at": "Fe_Ga–Ge_Ga(0)", "Sommerfeld_factor_at_300_K": 7.4, "coefficient_at_300_K_cm³_per_s": 3.4e-09, "cross_section_cm²": {"150 K": 2.2e-16, "450 K": 1.1e-16}, "its_activation_energy_near_300_K_eV": -0.01}}, "hole_capture": {"reaction": "Fe_Ga–Ge_Ga(0) + h⁺ → Fe_Ga–Ge_Ga(+1)", "centre": "neutral", "energy_released_eV": {"HSE06": 2.2, "DD-r²SCAN": 2.54, "HISS": 2.23, "r²SCAN": 1.97}, "Marcus's_barrier_eV": {"HSE06": 1.27, "DD-r²SCAN": 1.78, "HISS": 1.06, "r²SCAN": 1.27}, "emitted_light_eV": {"HSE06": 1.65, "DD-r²SCAN": 1.98, "HISS": 1.61, "r²SCAN": 1.5}, "its_width_at_0_K_eV": {"HSE06": 0.46, "DD-r²SCAN": 0.47, "HISS": 0.5, "r²SCAN": 0.42}, "absorbed_light_that_frees_the_carrier_eV": {"HSE06": 2.73, "DD-r²SCAN": 3.09, "HISS": 2.84}, "doubts_on_the_cross_section": "In HSE06 the capture releases over three times its relaxation energy, where one vibration gives far too little, and other routes usually take over.", "direct_multiphonon_cross_section_at_300_K_cm²": {"HSE06": 1.3e-24, "DD-r²SCAN": "under 1e-24", "HISS": 1.3e-23, "r²SCAN": 2.7e-24}, "in_HSE06": {"coupling_eV_per_u½Å": 0.0047, "coupling_taken_at": "Fe_Ga–Ge_Ga(+1)", "Sommerfeld_factor_at_300_K": 1.0, "coefficient_at_300_K_cm³_per_s": 1.4e-17, "cross_section_cm²": {"150 K": "under 1e-24", "450 K": 6.8e-24}, "its_activation_energy_near_300_K_eV": 0.07}}, "agreement_between_methods": {"the_level_lies": {"in the gap's upper half": "HSE06, DD-r²SCAN, HISS and r²SCAN"}, "the_lower_barrier_on_the_curves_is": {"the electron's": "HSE06, DD-r²SCAN, HISS and r²SCAN"}, "the_electron's_capture_is": {"inverted": "HSE06, DD-r²SCAN and HISS", "not inverted": "r²SCAN"}, "the_hole's_capture_is": {"inverted": "HSE06, DD-r²SCAN, HISS and r²SCAN"}, "range_of_λ_among_the_hybrids_as_percent_of_its_mean": 13}, "atoms_in_HSE06": {"orbital_that_takes_the_carrier": "By Löwdin's projections at x = 0.5 and one k-point, which can make like atoms differ, it has 90% on Fe1 (mostly d), and 0% on the half of the atoms that is furthest from the defect.", "bonds_and_near_distances_that_change_most_Å_from_+1_to_0": ["N7–Fe1 1.955 → 2.050", "N3–Fe1 2.012 → 2.096", "N6–Fe1 1.954 → 2.028", "N5–Fe1 1.954 → 2.017", "Ga2–N6 1.949 → 1.904", "Ga1–N7 1.953 → 1.909"], "columns": "atom | place at x = 0, in Å from the defect's middle | move to x = 1, in Å | moments at x = 0 and 1, in μB | Bader charges likewise", "nearest_atoms": ["Fe1 | 0.00 -0.93 1.30 | -0.01 -0.02 -0.01 | 4.05 3.54 | 1.62 1.24", "Ge1 | 0.00 0.93 -1.30 | 0.00 0.01 0.01 | 0.02 0.01 | 2.11 2.11", "N1 | 1.54 1.81 -1.92 | 0.01 0.00 -0.01 | 0.00 0.00 | -1.68 -1.68", "N2 | -1.54 1.81 -1.91 | 0.00 0.00 -0.01 | 0.00 0.00 | -1.68 -1.68", "N3 | 0.00 0.95 0.58 | -0.01 0.06 -0.03 | 0.13 0.05 | -1.67 -1.69", "N4 | 0.00 -0.85 -1.91 | 0.00 0.00 0.00 | 0.00 0.01 | -1.68 -1.68", "N5 | -1.60 -1.84 0.66 | -0.08 -0.02 -0.03 | 0.16 0.07 | -1.67 -1.70", "N6 | 1.60 -1.84 0.66 | 0.07 -0.03 -0.01 | 0.16 0.07 | -1.67 -1.70", "N7 | 0.00 -0.91 3.25 | 0.01 -0.01 0.09 | 0.16 0.06 | -1.67 -1.70", "Ga1 | 1.60 -1.84 3.90 | -0.01 0.00 0.01 | 0.02 0.01 | 1.69 1.69", "Ga2 | 3.19 -0.92 1.31 | 0.00 -0.01 0.00 | 0.02 0.01 | 1.69 1.69"]}, "curves_in_HSE06": {"columns": "x | Q in u½Å | the cell's energy in eV above its own minimum, of Fe_Ga–Ge_Ga(+1) | of Fe_Ga–Ge_Ga(0). Brackets mark a point that the curve leaves out, as one charge's electrons are changing their state there or before it, and a dash one that wasn't obtained.", "points": ["-2.35 | -2.16 | 2.611 | (4.042)", "-1.75 | -1.61 | 1.411 | 3.039", "-1.17 | -1.07 | 0.610 | 1.866", "-0.58 | -0.53 | 0.146 | 0.978", "0.00 | 0.00 | 0.000 | 0.387", "0.25 | 0.23 | 0.026 | 0.216", "0.50 | 0.46 | 0.104 | 0.095", "0.75 | 0.69 | 0.231 | 0.024", "1.00 | 0.92 | 0.406 | 0.000", "1.61 | 1.48 | 1.017 | 0.136", "2.28 | 2.10 | 1.980 | 0.592", "2.98 | 2.74 | 3.274 | 1.391", "3.73 | 3.44 | 4.952 | 2.588"]}, "host_crystal": {"primitive_cell_Å": ["3.1839 0.0000 0.0000", "-1.5920 2.7574 0.0000", "0.0000 0.0000 5.1846"], "supercell_matrix": [[3, -1, 1], [-2, -3, 2], [1, -2, -2]], "nearest_image_Å": 12.6, "means_over_directions_in_r²SCAN": {"optical_permittivity": 5.43, "static_permittivity": 9.95, "mean_longitudinal_optical_phonon_meV": 91}, "masses_of_one_band_and_valley_in_HSE06": {"electron": {"density_of_states": 0.2, "harmonic_mean": 0.2}, "hole": {"density_of_states": 1.4, "harmonic_mean": 0.51}}}, "run_times": ["HSE06 relaxation and search for lower electronic states in our DFT code, 3 runs (156 atoms): 33 to 78 s each on one H100.", "HSE06 in our DFT code: both charges' relaxations, the points of both curves, and the searches for lower electronic states (156 atoms): 307 s on one H100.", "HSE06 relaxation of the perfect supercell, and band edges in the primitive cell, in our DFT code (156 atoms): 19 s on one H200.", "HSE06 electron–phonon couplings with the band edges in our DFT code (156 atoms): 198 s on one H100.", "DD-r²SCAN in our DFT code: both charges' relaxations, the points of both curves, and the searches for lower electronic states (156 atoms): 399 s on one H100.", "DD-r²SCAN relaxation of the perfect supercell, and band edges in the primitive cell, in our DFT code (156 atoms): 17 s on one H200.", "HISS in our DFT code: both charges' relaxations, the points of both curves, and the searches for lower electronic states (156 atoms): 343 s on one H100.", "HISS relaxation of the perfect supercell, and band edges in the primitive cell, in our DFT code (156 atoms): 28 s on one H200.", "r²SCAN in our DFT code: both charges' relaxations, the points of both curves, and the searches for lower electronic states (156 atoms): 1,595 s on 32 vCPUs (AMD EPYC 9755).", "r²SCAN relaxation of the perfect supercell, and band edges in the primitive cell, in our DFT code (156 atoms): 12 s on one H200."]}